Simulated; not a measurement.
{"formula": "Cs3Li2NpBr9", "space_group": "P-3m1", "property": "Bader charges", "method": {"name": "r²SCAN+U (U = 1 eV on Np), with Bader's analysis of the density", "program": "our DFT code", "known_error": "In our tests on over 100 crystals, our DFT code's and VASP's mean charges of an element differed by 0.01 e in the median, and by about 0.3 e at most, in perchlorates, where our DFT code's match a calculation with all the electrons."}, "notes": ["Sites are numbered by element in the order of the structure's list, and are given only where an element's atoms differ by 0.05 e or more.", "A Bader charge is not an oxidation state: in a salt it's usually smaller, and in an alloy it also counts how the atoms share the space.", "Our own script averages the atoms' charges, and gives any maximum of the density on a bond between two like atoms of a non-metal or metalloid to those atoms.", "The values leave out spin–orbit coupling.", "The remaining notes are on the crystal's structure and ground state.", "The ground state's moments on neptunium are the spins alone, without the orbital moments that spin–orbit coupling brings. The real moments on neptunium, and their order, may be quite different, or they may vanish.", "r²SCAN+U can choose the wrong magnetic order, or give one to a crystal that really has none."], "caution": "The crystal's structure or ground state is in some doubt; see the notes after the results.", "structure": {"cell": {"a": 7.868, "c": 9.805}, "sites": [["Cs", "1a", 0, 0, 0], ["Cs", "2d", "1/3", "2/3", 0.3063], ["Li", "2d", "1/3", "2/3", 0.8988], ["Np", "1b", 0, 0, 0.5], ["Br", "3e", 0.5, 0, 0], ["Br", "6i", 0.1662, 0.8338, 0.6619]], "relaxed_in": "r²SCAN+U (U = 1 eV on Np)", "starting_structure": "a calculated one from the Alexandria database"}, "values": {"mean_charges_e": {"Cs": 0.87, "Li": 0.91, "Np": 2.16, "Br": -0.73}, "charges_of_unlike_sites_e": {"Br1": -0.87, "Br2": -0.66}, "mean_basin_volumes_Å3": {"Cs": 40.7, "Li": 4.1, "Np": 19.3, "Br": 41.7}}, "ground_state": {"method": "r²SCAN+U", "program": "our DFT code", "energy_above_hull_meV_per_atom": 17, "magnetic_order": "antiferromagnetic", "kind_of_order_is_decided_in_this_method": false}, "notes_on_the_results": {"notes": ["The remaining notes are on the crystal's structure and ground state.", "The magnetic order is undecided, since the lowest states are too close to rank with confidence. The spins lie 7.9 Å or more apart and hardly couple, so they would be paramagnetic at all but the lowest temperatures."]}, "run_times": {"this_property": ["Our DFT code, r²SCAN+U single point with Bader charges (30 atoms, 72 k-points, spin-polarised): 3.8 min on 16 vCPUs (Intel Xeon)."]}}